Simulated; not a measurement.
{"formula": "Rb2BiF6", "space_group": "P2_1/c", "property": "orbital make-up of the electronic states", "method": {"name": "r²SCAN, with Löwdin's projections of the states", "program": "our DFT code", "known_error": "In our tests on 61 crystals, our DFT code and VASP agreed within 0.05 eV on a centre and 1 point on a share nine times in ten, but another choice of orbitals often changes a share by 10 to 60% of itself, and typically moves a centre by 0.1 eV, or by 0.3 for an early metal's d and 0.7 for a metal's p."}, "notes": ["Our DFT code projects the states on free atoms' orbitals, made orthogonal by Löwdin's method, and our own script averages over energy, so counts and shares are approximate.", "A shell's centre is the mean energy of the middle 80% of its filled states, over all its element's atoms, and its marks are the means around their 10% and 90% points. Its count includes its share of the bonds, so a formally empty shell has one too.", "What a shell has below the lowest energy that is counted, as in the 2s bands of N, O and F, is left out, so its count can be short.", "Energies are from the valence-band top, and states are counted down to −12 eV, or −17 for Rb 4p and Bi 6s. A shell may have gaps between its marks, so its centre is a mean and needn't be a level. Weight in a distant band can pull a mark far out, and the centre too.", "The shares of the highest filled and the lowest empty state are means over any states that are degenerate with them. Those within 0.3 eV can differ, since a flatter band nearby can outweigh that state.", "The rest of the states lies in shells that aren't named, such as most elements' outer s, or in no orbital, as between the atoms. Most metals' empty p shells aren't projected on, so their neighbours' counts and shares take in part of that weight.", "These states are calculated without spin–orbit coupling, which would split Bi 6p and Rb 4p.", "The remaining notes are on the crystal's structure and ground state.", "r²SCAN can choose the wrong magnetic order, or give one to a crystal that really has none."], "caution": "The crystal's structure or ground state is in some doubt; see the notes after the results.", "values": {"filled_shells": {"Rb 4p": {"electrons_per_atom": 6.0, "centre_eV": -8.8, "lower_mark_eV": -9.0, "upper_mark_eV": -8.6}, "Bi 6s": {"electrons_per_atom": 1.5, "centre_eV": -8.19, "lower_mark_eV": -9.9, "upper_mark_eV": 0.0}, "Bi 6p": {"electrons_per_atom": 0.9, "centre_eV": -4.85, "lower_mark_eV": -5.2, "upper_mark_eV": -4.4}, "F 2p": {"electrons_per_atom": 5.6, "centre_eV": -3.26, "lower_mark_eV": -4.9, "upper_mark_eV": -2.6}}, "shares_within_0.3_eV_of_the_valence_band_top_percent": {"F 2p": 64, "Bi 6s": 32, "the rest": 5}, "shares_within_0.3_eV_of_the_conduction_band_bottom_percent": {"F 2p": 64, "Bi 6s": 32, "the rest": 5}, "shares_of_the_highest_filled_state_percent": {"F 2p": 64, "Bi 6s": 34, "the rest": 2}, "shares_of_the_lowest_empty_state_percent": {"F 2p": 63, "Bi 6s": 31, "the rest": 7}}, "structure": {"cell": {"a": 6.306, "b": 8.071, "c": 8.171, "beta": 118.14}, "sites": [["Rb", "4e", 0.3169, 0.0643, 0.6791], ["Bi", "2a", 0, 0, 0], ["F", "4e", 0.1272, 0.0415, 0.2892], ["F", "4e", 0.1905, 0.7293, 0.5644], ["F", "4e", 0.3172, 0.1208, 0.0264]], "relaxed_in": "r²SCAN", "starting_structure": "a calculated one from the Alexandria database"}, "ground_state": {"method": "r²SCAN", "program": "our DFT code", "energy_above_hull_meV_per_atom": 64, "magnetic_order": "antiferromagnetic"}, "notes_on_the_results": {"notes": ["The highest energy at which Rb 4p holds most of the states is −8.56 eV, and the next band begins 3.35 eV above that.", "The remaining notes are on the crystal's structure and ground state.", "Each spin is spread over several atoms or lies between them. The spin density's absolute value adds up to 1.11 μB per formula unit, and the moments within atomic spheres, without their signs, to 0.87. The state that counts as parallel spins has a net moment of 1.00 μB per formula unit.", "The ground state's band edges weren't searched for again with spin–orbit coupling, so its gap with that may be too wide.", "Where a spin is spread over several atoms, as here, the gap in r²SCAN was typically about half of HSE06's in our tests.", "By the formula's charges, its Bi has a partly filled s shell, so in the real crystal those ions may split into two valences, and have no moments. In our tests the lowest forms of BaBiO₃, SrBiO₃ and BiO₂ had two Bi sites and no moments."]}, "run_times": {"this_property": ["Our DFT code, r²SCAN single point with density of states (36 atoms, 48 k-points, 245-point k-mesh for the density of states, spin-polarised): 6.7 min on 16 vCPUs (Intel Xeon)."]}}